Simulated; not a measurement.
{"formula": "Mo2BC", "space_group": "Cmcm", "property": "the elastic constants, and the bulk, shear and Young's moduli, in HSE06+D3", "method": {"name": "small strains in HSE06, starting from the crystal as relaxed in HSE06+D3", "program": "dft", "run_in": "HSE06+D3", "as_run": ["The DFT code strained the relaxed crystal in HSE06+D3. Its stresses are corrected for a coarse k-mesh by runs of r²SCAN+rVV10. r²SCAN+rVV10 has next to no gap there, so a second coarse mesh checks that correction."], "in_general": "The crystal is relaxed in HSE06, with D3 dispersion if its ground state is in HSE06+D3 or has layers, chains or molecules, and strained slightly along each independent direction, in its magnetic order. Each cell's atoms are relaxed on a coarse k-mesh, and r²SCAN's change of stress on a fine one corrects for that, except in magnetic, correlated or nearly gapless insulators. The moduli are Hill's means at 0 K. The DFT code relaxes the crystal and each strained cell's atoms, and gives the stresses. Our own scripts combine them and fit the constants.", "caveats": ["Those differ slightly, which adds to the error of any difference between the runs, and can by itself fail a check."]}, "notes": ["The DFT code strained the relaxed crystal in HSE06+D3. Its stresses are corrected for a coarse k-mesh by runs of r²SCAN+rVV10. r²SCAN+rVV10 has next to no gap there, so a second coarse mesh checks that correction."], "values": {"bulk_modulus_in_HSE06+D3_in_GPa": 379, "shear_modulus_in_HSE06+D3_in_GPa": 233, "Young's_modulus_in_HSE06+D3_in_GPa": 580}, "structure": {"cell": {"a": 3.049, "b": 17.148, "c": 3.014}, "sites": [["Mo", "4c", 0, 0.072, 0.25], ["Mo", "4c", 0, 0.3154, 0.25], ["B", "4c", 0, 0.4713, 0.25], ["C", "4c", 0, 0.1915, 0.25]], "relaxed_in": "HSE06+D3", "starting_structure": "a calculated one from the Materials Project"}, "notes_on_the_results": {"notes": ["Elastic constants in GPa (atoms relaxed under strains of about 2%, x along a and y in the plane of a and b): C₁₁ = 646, C₁₂ = 234, C₁₃ = 250, C₂₂ = 674, C₂₃ = 225, C₃₃ = 679, C₄₄ = 208, C₅₅ = 324, C₆₆ = 219.", "A polycrystal, by Hill's mean: bulk modulus 379 GPa, shear modulus 233 GPa, Young's modulus 580 GPa, Poisson's ratio 0.25.", "With 243 k-points on the coarse mesh in place of 160, the bulk and shear moduli are 380 and 232 GPa, and single strains' stiffnesses move by up to 1%.", "Held at HSE06+D3's lattice and not its own, and with its atoms relaxed, r²SCAN+rVV10 gives a bulk modulus of 405 GPa and a shear modulus of 226 GPa."], "on_the_method": {"caveats": ["With 243 k-points on the coarse mesh in place of 160, the bulk and shear moduli are 380 and 232 GPa, and single strains' stiffnesses move by up to 1%."]}}, "run_times": {"this_calculation": ["r²SCAN+rVV10 relaxation in a fixed cell for the elastic constants, 7 runs (8 atoms, 22×22×22 k-mesh): from 2.2 min (4 steps) to 7.7 min (6 steps) on 16 vCPUs, summing to 29 min.", "HSE06+D3 relaxation in a fixed cell for the elastic constants, 6 runs (8 atoms, 160 k-points): from 77 s (5 steps) to 6.9 min (6 steps) on 16 vCPUs, summing to 21 min.", "r²SCAN+rVV10 single point for the elastic constants, 12 runs (8 atoms): from 4 s (160 k-points) to 6 s (243 k-points) on 4 vCPUs (AMD EPYC), summing to 62 s.", "r²SCAN+rVV10 single point for the elastic constants, 6 runs (8 atoms, 22×22×22 k-mesh): 30 to 59 s each on 16 vCPUs, summing to 4.0 min.", "HSE06+D3 single point for the elastic constants, 6 runs (8 atoms, 243 k-points): 34 s to 3.0 min each on 16 vCPUs, summing to 7.6 min.", "Together these used 16 vCPU-hours."]}}